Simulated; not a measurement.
{"formula": "Ti6Rh5Ge", "space_group": "Immm", "property": "relaxed structure and formation energy", "method": {"name": "r²SCAN", "program": "dft", "known_error": "On alloys and other crystals with few anions or none in our tests, it missed measured formation enthalpies by 0.05 eV per atom and volumes by 1.5% on average. Its competing phases and elements may have used any of our builds. Put on one zero, their energies agreed within 0.13 meV per atom in nine of ten, but about one magnetic run in fifty ended in another state."}, "notes": ["A learned potential took the relaxation's first steps, and DFT finished it. No distortion of lower symmetry was looked for, except any that an order of spins or orbitals brings, so the crystal may be unstable against one.", "The hull is built from a list of measured and predicted phases of these elements, in the same method. Most of those were relaxed by a learned potential and then loosely by DFT, which in a few left the potential's cell as it was.", "In our tests the cohesive energies of 22 transition metals missed by 0.4 eV per atom on average, and a compound carries its elements' errors in proportion.", "The states at the Fermi level are averaged over about 0.1 eV.", "A label such as Ti1 counts that element's sites, in the structure's order.", "The formation energy is relative to ω-Ti (lower in r²SCAN than its usual form), fcc Rh and diamond Ge.", "Our list of phases has no other structure of this formula, so none was compared."], "caution": "Some of these results are doubtful; see the notes after them.", "values": {"formation_energy_eV_per_atom": -0.725, "energy_above_hull_meV_per_atom": 90, "cohesive_energy_eV_per_atom": 5.66, "band_gap_eV": 0.0, "states_at_fermi_level_per_eV_per_atom": 0.74, "unenhanced_sommerfeld_coefficient_mJ_per_K2_per_mol_of_atoms": 1.75, "density_g_per_cm3": 8.17, "volume_Å3_per_atom": 14.8, "magnetic_order": "antiferromagnetic", "kind_of_order_is_decided_in_this_method": true, "net_moment_μB_per_formula_unit": 0.0, "dimensions_of_bonding": 3, "is_polar": false, "nearest_neighbours_Å": {"Ti–Rh": 2.68, "Ti–Ge": 2.75}, "neighbours": {"Ti1": "6 Rh (2 at 2.68 and 4 at 2.70 Å), 2 Ge at 2.75 Å and 4 Ti at 2.88 Å [cuboctahedron]", "Ti2": "7 Rh at 2.69 to 2.74 Å, 1 Ge at 2.75 Å and 4 Ti (2 at 2.85 and 2 at 2.88 Å) [cuboctahedron]", "Rh1": "8 Ti (4 at 2.68 and 4 at 2.69 Å) and 4 Rh at 2.90 Å [cuboctahedron]", "Rh2": "8 Ti (4 at 2.69 and 4 at 2.70 Å) and 4 Rh (2 at 2.89 and 2 at 2.90 Å) [cuboctahedron]", "Rh3": "8 Ti (2 at 2.70, 2 at 2.72 and 4 at 2.74 Å), 2 Ge at 2.82 Å and 2 Rh at 2.89 Å [cuboctahedron]", "Ge": "8 Ti at 2.75 Å and 4 Rh at 2.82 Å [cuboctahedron]"}, "lowest_mixture_of_other_formulas": [{"formula": "Ti9Rh11", "space_group": "I4/m", "share_of_atoms": 0.556, "formation_energy_eV_per_atom": -0.842, "structure_is_from": "our own calculations"}, {"formula": "Ti5Ge3", "space_group": "P6_3/mcm", "share_of_atoms": 0.222, "formation_energy_eV_per_atom": -0.75, "structure_is_from": "the Materials Project"}, {"formula": "TiRh", "space_group": "Cmcm", "share_of_atoms": 0.222, "formation_energy_eV_per_atom": -0.814, "structure_is_by_analogy": true}], "energy_above_that_mixture_meV_per_atom": 90}, "structure": {"cell": {"a": 4.067, "b": 7.194, "c": 12.141}, "sites": [["Ti", "4g", 0, 0.2418, 0], ["Ti", "8l", 0, 0.2559, 0.3321], ["Rh", "2b", 0, 0.5, 0.5], ["Rh", "4i", 0, 0, 0.1699], ["Rh", "4j", 0.5, 0, 0.3389], ["Ge", "2c", 0.5, 0.5, 0]], "relaxed_in": "r²SCAN", "before_relaxation": {"source": "a calculated one from the Alexandria database", "space_group": "Immm", "cell": {"a": 4.091, "b": 7.17, "c": 12.317}, "sites": [["Ti", "4g", 0, 0.2427, 0], ["Ti", "8l", 0, 0.2545, 0.3332], ["Rh", "2b", 0, 0.5, 0.5], ["Rh", "4i", 0, 0, 0.1696], ["Rh", "4j", 0.5, 0, 0.3371], ["Ge", "2c", 0.5, 0.5, 0]]}}, "notes_on_the_results": {"notes": ["DFT often gives a metal weak moments that the real one lacks, so this one's may not be real."]}, "run_times": {"relaxation_and_ground_state": ["The learned potential PET-MAD, first guess at the structure, which DFT may not use (12 atoms): 16 s on 4 vCPUs (AMD EPYC).", "r²SCAN single point, 13 runs (12 atoms): from 11 s (192 k-points, light settings) to 47 s (192 k-points, spin-polarised, light settings) on 4 vCPUs, summing to 6.7 min.", "r²SCAN single point, 4 runs (spin-polarised): from 15 s (12 atoms, 480 k-points) to 38 s (12 atoms, 192 k-points, light settings) on 16 vCPUs, summing to 1.8 min.", "r²SCAN relaxation, 2 runs (12 atoms, 243 k-points, 6 steps): 19 s and 56 s (spin-polarised) on 16 vCPUs (Intel Xeon).", "r²SCAN single point with band energies (12 atoms, 480 k-points, bands at 314 k-points, spin-polarised): 94 s on 16 vCPUs (Intel Xeon).", "Together these used 1.7 vCPU-hours."]}}